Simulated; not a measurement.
{"formula": "La2Pt4GeP3", "space_group": "P-4m2", "property": "orbital make-up of the electronic states", "method": {"name": "r²SCAN, with Löwdin's projections of the states", "program": "our DFT code", "known_error": "In our tests on 61 crystals, our DFT code and VASP agreed within 0.05 eV on a centre and 1 point on a share nine times in ten, but another choice of orbitals often changes a share by 10 to 60% of itself, and typically moves a centre by 0.1 eV, or by 0.3 for an early metal's d and 0.7 for a metal's p."}, "notes": ["Our DFT code projects the states on free atoms' orbitals, made orthogonal by Löwdin's method, and our own script averages over energy, so counts and shares are approximate.", "A shell's centre is the mean energy of the middle 80% of its filled states, over all its element's atoms, and its marks are the means around their 10% and 90% points. Its count includes its share of the bonds, so a formally empty shell has one too.", "Energies are from the Fermi level, and states are counted down to −12 eV, or −17 for La 5d, Ge 4s, Ge 4p and P 3p. A shell may have gaps between its marks, so its centre is a mean and needn't be a level. Weight in a distant band can pull a mark far out, and the centre too.", "Densities of states are of both spins, and are converged to about 5%, except beside narrow peaks and in dips. Those at the Fermi level are averaged over about 0.1 eV, so beside a steep edge they take in its tail.", "The rest of the states lies in shells that aren't named, such as most elements' outer s, or in no orbital, as between the atoms. Most metals' empty p shells aren't projected on, so their neighbours' counts and shares take in part of that weight.", "The d shell of La is wide enough to take in part of the neighbours' states, so its weight in the filled states and at the Fermi level can be too high.", "The f shell of La is empty in the free atom, so its count is mixed in from other states, and its weight in the filled states and at the Fermi level depends much on the projection.", "These states are calculated without spin–orbit coupling, which would split Pt 5d."], "values": {"filled_shells": {"La 5d": {"electrons_per_atom": 2.2, "centre_eV": -3.18, "lower_mark_eV": null, "upper_mark_eV": -0.5}, "La 4f": {"electrons_per_atom": 0.2, "centre_eV": -2.2, "lower_mark_eV": -5.8, "upper_mark_eV": -0.2}, "Pt 5d": {"electrons_per_atom": 8.8, "centre_eV": -4.09, "lower_mark_eV": -6.3, "upper_mark_eV": -1.6}, "Ge 4s": {"electrons_per_atom": 1.4, "centre_eV": -8.94, "lower_mark_eV": -11.1, "upper_mark_eV": -1.9}, "Ge 4p": {"electrons_per_atom": 2.7, "centre_eV": -4.02, "lower_mark_eV": -7.8, "upper_mark_eV": -0.8}, "P 3p": {"electrons_per_atom": 3.5, "centre_eV": -4.73, "lower_mark_eV": -7.0, "upper_mark_eV": -0.9}}, "states_at_the_fermi_level_per_eV_per_atom": 0.35, "mean_states_per_eV_per_atom_in_ranges_from_the_fermi_level": {"−1.5 to 0 eV": 0.51, "−0.3 to 0 eV": 0.44, "0 to 0.3 eV": 0.32, "0 to 1.5 eV": 0.31}, "shares_at_the_fermi_level_percent": {"Pt 5d": 32, "P 3p": 24, "La 5d": 18, "Ge 4p": 8, "La 4f": 4, "Ge 4s": 2, "the rest": 12}, "states_at_the_fermi_level_per_eV_per_atom_of_its_element": {"La 5d": 0.31, "La 4f": 0.075, "Pt 5d": 0.28, "Ge 4s": 0.071, "Ge 4p": 0.27, "P 3p": 0.28}}, "structure": {"cell": {"a": 4.332, "c": 9.774}, "sites": [["La", "2g", 0, 0.5, 0.2485], ["Pt", "1a", 0, 0, 0], ["Pt", "1b", 0.5, 0.5, 0], ["Pt", "2g", 0, 0.5, 0.6241], ["Ge", "1c", 0.5, 0.5, 0.5], ["P", "1d", 0, 0, 0.5], ["P", "2g", 0, 0.5, 0.8695]], "relaxed_in": "r²SCAN", "starting_structure": "a calculated one from the Alexandria database"}, "ground_state": {"method": "r²SCAN", "program": "our DFT code", "energy_above_hull_meV_per_atom": 93, "magnetic_order": "none"}, "notes_on_the_results": {"notes": ["Part of La 5d lies far down, among the s bands, which pull its lower mark down to −9.2 eV, so that isn't given as a value.", "Within 1.5 eV of the Fermi level the density of states, per eV and atom and averaged over about 0.1 eV, is highest (0.80) at −0.70 eV. It stays above half of that from −1.03 to −0.08 eV. Within 1.5 eV of the Fermi level it is lowest (0.25) at +0.40 eV."]}, "run_times": {"this_property": ["Our DFT code, r²SCAN single point with density of states (10 atoms, 256 k-points, 1,575-point k-mesh for the density of states): 22 s on 16 vCPUs (AMD EPYC)."]}}